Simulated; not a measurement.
{"formula": "Ca12Pd6Bi", "space_group": "Im-3", "property": "electric field gradients and quadrupole couplings", "method": {"name": "r²SCAN", "program": "our DFT code", "known_error": "In our tests on 74 crystals, 83 quadrupole couplings of various elements lay typically 10% from the measured ones, and within 25% four times in five, though small ones can be far off."}, "notes": ["The gradients are for atoms at rest. Vzz is the tensor's principal value of largest size. A coupling is the size of eQVzz/h, for the isotope's tabulated quadrupole moment Q (Stone, IAEA, INDC(NDS)-0833, 2021).", "Spin–orbit coupling is left out, which can move the gradients at and beside Bi. In our tests it moved some heavy elements' by next to nothing, and Bi's in Bi₂Se₃ by over half.", "The gradient at Pd is what is left of large parts that cancel. In our repeats of gradients over 0.3 × 10²¹ V/m² that passed our other checks, our DFT code's and VASP's sizes differed by over a quarter at 3 of 36 sites of Pd and 12 of 55 of Pt."], "caution": "Some of these results are doubtful; see the notes after them.", "structure": {"cell": {"a": 10.298}, "sites": [["Ca", "24g", 0, 0.1821, 0.3069], ["Pd", "12e", 0.1288, 0, 0.5], ["Bi", "2a", 0, 0, 0]], "relaxed_in": "r²SCAN", "starting_structure": "a calculated one from the Alexandria database"}, "values": {"sites": {"Ca": {"Vzz_1e21_V_per_m2": 1.15, "asymmetry": 0.83, "Vzz_axis": "along ⟨100⟩", "isotope": "43Ca", "quadrupole_coupling_size_MHz": 1.13, "highest_NQR_line_MHz": 0.224}, "Pd": {"Vzz_1e21_V_per_m2": 6.24, "asymmetry": 0.4, "isotope": "105Pd", "quadrupole_coupling_size_MHz": 99.6, "highest_NQR_line_MHz": 29.0}, "Bi": {"Vzz_1e21_V_per_m2": 0.0}}}, "ground_state": {"method": "r²SCAN", "program": "our DFT code", "energy_above_hull_meV_per_atom": 82, "magnetic_order": "none"}, "notes_on_the_results": {"notes": ["At Pd, a coarser mesh of k-points may change the gradient by up to a quarter, or by 0.04 × 10²¹ V/m² where it is small.", "Where the asymmetry is near 1, Vzz's sign and axis say little."]}, "run_times": {"this_property": ["Our DFT code, r²SCAN single point with electric field gradients, 2 runs (19 atoms): 14 s (6×6×6 k-mesh) and 18 s (7×7×7 k-mesh) on 16 vCPUs (Intel Xeon)."]}}